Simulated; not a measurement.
{"formula": "RhPt6Sb", "space_group": "P4/mmm", "property": "relaxed structure and formation energy", "method": {"name": "r²SCAN", "program": "our DFT code", "known_error": "On alloys and other crystals with few anions or none in our tests, it missed measured formation enthalpies by 0.05 eV per atom and volumes by 1.5% on average. Its competing phases and elements may have used any of our builds. Put on one zero, their energies agreed within 0.13 meV per atom in nine of ten, but about one magnetic run in fifty ended in another state."}, "notes": ["A learned potential took the relaxation's first steps, and DFT finished it. No distortion of lower symmetry was looked for, except any that an order of spins or orbitals brings, so the crystal may be unstable against one.", "The values with spin–orbit coupling rest on a further run, with no atom moved and the spins started along c. All the others leave it out. In our tests on six compounds, our DFT code and VASP differed by 0.01 eV per atom on average in the coupling's effect on the formation energy.", "The hull is built from a list of measured and predicted phases of these elements, in the same method. Most of those were relaxed by a learned potential and then loosely by DFT, which in a few left the potential's cell as it was.", "In our tests the cohesive energies of 22 transition metals missed by 0.4 eV per atom on average, and a compound carries its elements' errors in proportion.", "The states at the Fermi level are averaged over about 0.1 eV.", "A label such as Pt1 counts that element's sites, in the structure's order.", "The formation energy is relative to fcc Rh, fcc Pt and rhombohedral Sb.", "Our list of phases has no other structure of this formula, so none was compared.", "The magnetic orders were compared without spin–orbit coupling, which is strong on Rh, and can change which is lowest.", "r²SCAN can give a metal moments that are too large, or that the real one lacks, and can choose the wrong order."], "caution": "Some of these results are doubtful; see the notes after them.", "values": {"formation_energy_eV_per_atom": -0.052, "energy_above_hull_meV_per_atom": 93, "cohesive_energy_eV_per_atom": 5.31, "band_gap_eV": 0.0, "states_at_fermi_level_per_eV_per_atom": 1.01, "unenhanced_sommerfeld_coefficient_mJ_per_K2_per_mol_of_atoms": 2.37, "density_g_per_cm3": 18.31, "volume_Å3_per_atom": 15.81, "magnetic_order": "antiferromagnetic", "kind_of_order_is_decided_in_this_method": false, "net_moment_μB_per_formula_unit": 0.0, "formation_energy_with_spin_orbit_eV_per_atom": -0.034, "band_gap_with_spin_orbit_eV": 0.0, "states_at_fermi_level_with_spin_orbit_per_eV_per_atom": 1.1, "dimensions_of_bonding": 3, "is_polar": false, "nearest_neighbours_Å": {"Pt–Pt": 2.77, "Rh–Pt": 2.77, "Pt–Sb": 2.82}, "neighbours": {"Rh": "12 Pt (8 at 2.77 and 4 at 2.82 Å) [cuboctahedron]", "Pt1": "8 Pt at 2.77 Å and 4 Rh at 2.82 Å [cuboctahedron]", "Pt2": "4 Sb at 2.82 Å and 8 Pt at 2.86 Å [cuboctahedron]", "Pt3": "2 Rh at 2.77 Å, 8 Pt (2 at 2.77, 4 at 2.82 and 2 at 2.86 Å) and 2 Sb at 2.86 Å [cuboctahedron]", "Sb": "12 Pt (4 at 2.82 and 8 at 2.86 Å) [cuboctahedron]"}, "shortest_distances_of_other_pairs_Å": {"Rh–Sb": 3.98, "Rh–Rh": 3.99, "Sb–Sb": 3.99}, "lowest_mixture_of_other_formulas": [{"formula": "Pt5Sb2", "space_group": "Cmcm", "share_of_atoms": 0.438, "formation_energy_eV_per_atom": -0.302, "structure_is_by_analogy": true}, {"formula": "RhPt4", "space_group": "I4/m", "share_of_atoms": 0.312, "formation_energy_eV_per_atom": -0.02, "structure_is_from": "Alexandria"}, {"formula": "RhPt3", "space_group": "I4/mmm", "share_of_atoms": 0.25, "formation_energy_eV_per_atom": -0.025, "structure_is_from": "the Materials Project"}], "energy_above_that_mixture_meV_per_atom": 93}, "structure": {"cell": {"a": 3.989, "c": 7.951}, "sites": [["Rh", "1a", 0, 0, 0], ["Pt", "1c", 0.5, 0.5, 0], ["Pt", "1d", 0.5, 0.5, 0.5], ["Pt", "4i", 0, 0.5, 0.2425], ["Sb", "1b", 0, 0, 0.5]], "relaxed_in": "r²SCAN", "before_relaxation": {"source": "a calculated one from the Alexandria database", "space_group": "P4/mmm", "cell": {"a": 4.008, "c": 8.037}, "sites": [["Rh", "1a", 0, 0, 0], ["Pt", "1c", 0.5, 0.5, 0], ["Pt", "1d", 0.5, 0.5, 0.5], ["Pt", "4i", 0, 0.5, 0.2437], ["Sb", "1b", 0, 0, 0.5]]}}, "notes_on_the_results": {"notes": ["The magnetic order is undecided, since the lowest states are too close to rank with confidence."]}, "run_times": {"relaxation_and_ground_state": ["The learned potential PET-MAD, first guess at the structure, which DFT may not use (8 atoms): 19 s on 4 vCPUs (Intel Xeon).", "Our DFT code, r²SCAN single point, 8 runs (8 atoms): from 8 s (384 k-points, light settings) to 30 s (648 k-points, spin-polarised) on 4 vCPUs (AMD EPYC), summing to 2.1 min.", "Our DFT code, r²SCAN single point, 7 runs (spin-polarised): from 9 s (16 atoms, 192 k-points, light settings) to 50 s (32 atoms, 96 k-points, light settings) on 16 vCPUs (AMD EPYC), summing to 2.4 min.", "Our DFT code, r²SCAN relaxation, 2 runs (spin-polarised): 11 s (8 atoms, 294 k-points, 5 steps) and 21 s (16 atoms, 196 k-points, 4 steps) on 16 vCPUs (AMD EPYC).", "Our DFT code, r²SCAN single point with band energies (16 atoms, 324 k-points, bands at 111 k-points, spin-polarised): 36 s on 16 vCPUs (AMD EPYC).", "Our DFT code, r²SCAN single point with density of states (16 atoms, 98 k-points, 784-point k-mesh for the density of states, spin-polarised): 16 s on 16 vCPUs (AMD EPYC).", "Our DFT code, r²SCAN+SOC single point with density of states (16 atoms, 98 k-points, 784-point k-mesh for the density of states): 74 s on 16 vCPUs (AMD EPYC).", "Together these used 90 vCPU-minutes."]}}